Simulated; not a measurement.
{"material": "amorphous Y₀.₇Ti₀.₃O₁.₆₅ on GaN", "family": "amorphous insulators on GaN and silicon carbide", "design": {"channel": "GaN", "host": "Y", "guest": "Ti", "share": 0.3, "nitrogen": 0}, "what": "one cell of amorphous Y₀.₇Ti₀.₃O₁.₆₅", "formula": "Ti11Y26O61", "method": "Quenched from the melt with the learned potential PET-MAD, which also gave the vibrations, and relaxed with its cell in r²SCAN (our DFT code). The gap with vibrations is from one snapshot, so its difference from the gap at rest is noisy. A gap is at Γ. It passes over one filled level for every 20 anions, and up to as many empty ones that are spread over fewer than ten atoms. The optical permittivity is from r²SCAN in VASP.", "check_against_measurements": {"summary": "Barriers for holes were compared with 18 photoemission values from three groups, mostly of simple oxides on GaN. A change of insulator within one group's values was 0.63 eV off, against 1.03 eV for predicting no change, but among the metal oxides alone it was hardly better than predicting no change. Barriers for electrons failed the same check (1.6 eV off, no better than no change), and oxynitrides, the interface's own dipole and the other properties are unchecked.", "properties": {"barrier for holes": {"bar": "missed, with an error in a change of 0.63 eV, where 0.5 was allowed and predicting no change gives 1.03", "least_change_taken_as_resolved": "0.65 eV"}}, "failed": {"barrier for electrons": "an error in a change of 1.63 eV, against a bar of 0.50 and 1.60 for predicting no change"}}, "known_limit": "Against 12 measured cases on GaN and SiC, ten of this method's conduction edges were within about 0.8 eV, as often high as low. MgO's was about 3 eV too low, and that of an oxide of Al and Ti 1.5 eV too high. So a change in the barrier for electrons between insulators was no better than predicting none.", "caveats": ["By our own rule, a cell is partly crystallised if its cations' strongest Bragg peak is over half a perfect crystal's. Glassy ones have 0.15 to 0.4 of it, and some lie between.", "The hybrid's gaps of these glasses can miss those of real films by about 2 eV either way. Silica's is 9.9 eV against a measured 8.9 (Afanas'ev and Stesmans, 2000), and MgO's barriers on GaN are 2.3 eV for holes and 0.1 for electrons, against a measured 1.2 and 2.8 (Supardan and colleagues, 2019)."], "quench_ps": 14.7, "partly_crystallised": false, "density_g_cm3": 4.871, "optical_permittivity_zz": 4.193, "gap_ev": {"r2scan": 3.84, "hse06": 5.097, "dielectric_dependent_pbe0": 5.754, "dielectric_dependent_pbe0_with_vibrations": 5.699}, "cations": {"Ti": {"anions_around": 5.545, "median_bond_angstrom": 1.915}, "Y": {"anions_around": 7.115, "median_bond_angstrom": 2.316}}, "largest_force_left_ev_angstrom": 0.037, "structure_from_learned_potential": {"lattice_angstrom": [[10.94, 0.0, 0.0], [0.0, 10.94, 0.0], [0.0, 0.0, 10.94]], "sites_fractional": [["O", 0.2512, 0.3627, 0.3837], ["Y", 0.043, 0.8374, 0.9726], ["O", 0.6611, 0.73, 0.4105], ["O", 0.8647, 0.5523, 0.2856], ["Y", 0.9241, 0.3398, 0.2779], ["Y", 0.1789, 0.1598, 0.0554], ["O", 0.261, 0.1243, 0.8485], ["Y", 0.1106, 0.4687, 0.9779], ["O", 0.751, 0.3455, 0.3779], ["O", 0.3521, 0.3661, 0.8775], ["Ti", 0.5151, 0.0554, 0.0782], ["O", 0.1796, 0.8431, 0.1586], ["O", 0.0356, 0.0204, 0.0639], ["O", 0.4088, 0.7436, 0.1415], ["O", 0.6539, 0.7362, 0.1472], ["Ti", 0.8694, 0.3114, 0.9497], ["Ti", 0.8374, 0.041, 0.5102], ["Y", 0.5397, 0.1188, 0.535], ["O", 0.65, 0.0943, 0.9883], ["Y", 0.4572, 0.4103, 0.0516], ["O", 0.4564, 0.7525, 0.7648], ["O", 0.2856, 0.537, 0.0716], ["Y", 0.0494, 0.1181, 0.7828], ["Ti", 0.2449, 0.4598, 0.242], ["O", 0.3463, 0.0714, 0.1353], ["O", 0.2412, 0.8168, 0.6138], ["O", 0.6431, 0.4781, 0.1686], ["O", 0.407, 0.766, 0.4245], ["O", 0.426, 0.4565, 0.2557], ["Y", 0.4124, 0.4273, 0.5112], ["Y", 0.0291, 0.54, 0.6435], ["O", 0.2966, 0.281, 0.6191], ["Ti", 0.2496, 0.7029, 0.4756], ["O", 0.0798, 0.4532, 0.2058], ["O", 0.7247, 0.6707, 0.9015], ["O", 0.9204, 0.9082, 0.4444], ["O", 0.0664, 0.6785, 0.4923], ["O", 0.8229, 0.4564, 0.6326], ["O", 0.5053, 0.2709, 0.416], ["Y", 0.525, 0.644, 0.2801], ["Y", 0.1284, 0.2402, 0.4876], ["Ti", 0.2518, 0.7041, 0.0815], ["Ti", 0.7916, 0.7819, 0.7915], ["O", 0.9294, 0.175, 0.4476], ["O", 0.1488, 0.5315, 0.7937], ["O", 0.9053, 0.0128, 0.6587], ["Y", 0.7585, 0.5648, 0.4658], ["O", 0.4603, 0.945, 0.959], ["Y", 0.0368, 0.8578, 0.6123], ["Y", 0.8337, 0.0499, 0.0568], ["O", 0.9031, 0.4759, 0.9735], ["O", 0.6817, 0.9041, 0.7459], ["O", 0.4955, 0.4761, 0.6808], ["O", 0.7081, 0.674, 0.6561], ["O", 0.0567, 0.2775, 0.9377], ["O", 0.5083, 0.5595, 0.9283], ["O", 0.1588, 0.0567, 0.5843], ["Y", 0.032, 0.9769, 0.2748], ["Ti", 0.3579, 0.242, 0.7698], ["O", 0.0003, 0.277, 0.6641], ["O", 0.377, 0.0512, 0.406], ["O", 0.943, 0.722, 0.7275], ["Ti", 0.8684, 0.3047, 0.5666], ["O", 0.2815, 0.5735, 0.5708], ["O", 0.1119, 0.9249, 0.8058], ["Y", 0.6973, 0.1177, 0.7939], ["O", 0.8509, 0.2579, 0.1041], ["Ti", 0.2825, 0.9662, 0.5229], ["Y", 0.3612, 0.2136, 0.2819], ["O", 0.675, 0.9789, 0.481], ["O", 0.5801, 0.5005, 0.4175], ["O", 0.8752, 0.1441, 0.8784], ["O", 0.1911, 0.884, 0.3971], ["O", 0.2355, 0.6243, 0.3076], ["Y", 0.353, 0.5749, 0.7858], ["O", 0.2644, 0.7507, 0.9256], ["Y", 0.541, 0.7556, 0.969], ["O", 0.7401, 0.1887, 0.5973], ["Y", 0.3244, 0.9105, 0.805], ["O", 0.4223, 0.972, 0.6255], ["O", 0.5104, 0.1817, 0.7337], ["O", 0.84, 0.0379, 0.2513], ["O", 0.0736, 0.6548, 0.0634], ["O", 0.2725, 0.3191, 0.1289], ["Y", 0.57, 0.8056, 0.5959], ["Y", 0.7999, 0.6137, 0.0975], ["Y", 0.0323, 0.6585, 0.2765], ["Y", 0.6623, 0.5074, 0.7808], ["O", 0.5325, 0.2454, 0.1696], ["Ti", 0.6064, 0.3664, 0.2939], ["O", 0.9078, 0.7951, 0.197], ["O", 0.5588, 0.9629, 0.2044], ["O", 0.723, 0.3297, 0.8629], ["O", 0.8538, 0.8735, 0.9269], ["Y", 0.3505, 0.902, 0.2572], ["O", 0.9915, 0.4023, 0.4684], ["Y", 0.7344, 0.8727, 0.2908], ["O", 0.1357, 0.1537, 0.2852]]}, "structure_after_r2scan": {"lattice_angstrom": [[10.966, 0.109, 0.069], [0.109, 11.104, -0.298], [0.069, -0.298, 10.688]], "sites_fractional": [["O", 0.251, 0.367, 0.3844], ["Y", 0.0362, 0.8352, 0.9735], ["O", 0.658, 0.7291, 0.4128], ["O", 0.8684, 0.5563, 0.2926], ["Y", 0.9316, 0.3551, 0.2784], ["Y", 0.1747, 0.1558, 0.0616], ["O", 0.2624, 0.1224, 0.8491], ["Y", 0.1148, 0.46, 0.9734], ["O", 0.7555, 0.3543, 0.3792], ["O", 0.3512, 0.3654, 0.871], ["Ti", 0.5162, 0.0553, 0.0736], ["O", 0.1753, 0.8452, 0.155], ["O", 0.0286, 0.0201, 0.0719], ["O", 0.405, 0.742, 0.1397], ["O", 0.6472, 0.7297, 0.1521], ["Ti", 0.8641, 0.3111, 0.9553], ["Ti", 0.8359, 0.044, 0.5003], ["Y", 0.533, 0.1221, 0.5343], ["O", 0.6504, 0.084, 0.9798], ["Y", 0.4623, 0.4067, 0.044], ["O", 0.4558, 0.7492, 0.7627], ["O", 0.2877, 0.5336, 0.0667], ["Y", 0.0501, 0.1206, 0.7837], ["Ti", 0.2482, 0.4597, 0.2409], ["O", 0.3443, 0.0703, 0.134], ["O", 0.2379, 0.8253, 0.6148], ["O", 0.6456, 0.4732, 0.1662], ["O", 0.4057, 0.7742, 0.4219], ["O", 0.4266, 0.4536, 0.2537], ["Y", 0.4153, 0.425, 0.5104], ["Y", 0.0275, 0.545, 0.6412], ["O", 0.3139, 0.2671, 0.6102], ["Ti", 0.2544, 0.7058, 0.4756], ["O", 0.0828, 0.4611, 0.2039], ["O", 0.7276, 0.6712, 0.9057], ["O", 0.9219, 0.9038, 0.4413], ["O", 0.0713, 0.681, 0.4944], ["O", 0.8263, 0.4594, 0.6358], ["O", 0.515, 0.2698, 0.4093], ["Y", 0.5191, 0.6429, 0.281], ["Y", 0.1326, 0.2403, 0.4886], ["Ti", 0.2476, 0.6997, 0.0764], ["Ti", 0.7889, 0.7797, 0.7944], ["O", 0.9347, 0.1721, 0.4463], ["O", 0.1508, 0.5235, 0.7869], ["O", 0.8957, 0.0192, 0.6572], ["Y", 0.7523, 0.5652, 0.4712], ["O", 0.4571, 0.9393, 0.9583], ["Y", 0.033, 0.861, 0.6131], ["Y", 0.8285, 0.0583, 0.0651], ["O", 0.9078, 0.4719, 0.9771], ["O", 0.6806, 0.8998, 0.7471], ["O", 0.502, 0.473, 0.6803], ["O", 0.7067, 0.672, 0.658], ["O", 0.056, 0.2714, 0.9451], ["O", 0.5101, 0.56, 0.9297], ["O", 0.1532, 0.0609, 0.589], ["Y", 0.0326, 0.9829, 0.2786], ["Ti", 0.3607, 0.2324, 0.7693], ["O", 0.9982, 0.2753, 0.6687], ["O", 0.3698, 0.0589, 0.4075], ["O", 0.9442, 0.7262, 0.7301], ["Ti", 0.8694, 0.3034, 0.5689], ["O", 0.2953, 0.5835, 0.5694], ["O", 0.1065, 0.9285, 0.8119], ["Y", 0.7082, 0.1035, 0.7846], ["O", 0.8441, 0.2623, 0.1136], ["Ti", 0.2802, 0.9702, 0.5242], ["Y", 0.3656, 0.2169, 0.2781], ["O", 0.6735, 0.9827, 0.4829], ["O", 0.5767, 0.5022, 0.4164], ["O", 0.8738, 0.1457, 0.8835], ["O", 0.1898, 0.8889, 0.3956], ["O", 0.2374, 0.6279, 0.3053], ["Y", 0.3542, 0.5747, 0.7872], ["O", 0.2633, 0.7447, 0.919], ["Y", 0.5394, 0.7554, 0.9725], ["O", 0.7404, 0.1955, 0.594], ["Y", 0.3206, 0.9065, 0.806], ["O", 0.4206, 0.9727, 0.6267], ["O", 0.517, 0.1764, 0.7404], ["O", 0.8332, 0.0327, 0.2637], ["O", 0.0774, 0.653, 0.0585], ["O", 0.2735, 0.3178, 0.1253], ["Y", 0.5674, 0.8072, 0.5985], ["Y", 0.7994, 0.6115, 0.0996], ["Y", 0.0324, 0.6638, 0.2783], ["Y", 0.6653, 0.5063, 0.7834], ["O", 0.5315, 0.2416, 0.1564], ["Ti", 0.6125, 0.3668, 0.2905], ["O", 0.9011, 0.7848, 0.189], ["O", 0.5605, 0.9653, 0.1994], ["O", 0.7205, 0.3346, 0.8726], ["O", 0.8474, 0.8796, 0.9301], ["Y", 0.348, 0.9063, 0.2504], ["O", 0.9991, 0.3987, 0.4731], ["Y", 0.7306, 0.8671, 0.2906], ["O", 0.1367, 0.1576, 0.2831]]}, "run_times": ["r²SCAN and HSE06 on the channel's crystal in our DFT code (4 atoms): 11 s on 16 vCPUs (Intel Xeon).", "melt, quench and vibrations of the glass with PET-MAD, 6 runs (98 atoms): 1,587 to 1,662 s each on 4 vCPUs (AMD EPYC).", "r²SCAN relaxation of the glass in our DFT code, 6 runs (98 atoms): 84 to 285 s each on 16 vCPUs (AMD EPYC).", "levels of the glass in our DFT code, once with HSE06 and twice with dielectric-dependent PBE0, 6 runs (98 atoms): 215 to 351 s each on 16 vCPUs (AMD EPYC).", "melt and quench of the insulator on the channel with PET-MAD, 10 runs (283 atoms): 830 to 1,742 s each on 16 vCPUs (AMD EPYC, Intel Xeon).", "r²SCAN relaxation of the stack in our DFT code, 10 runs (373 atoms): 442 to 1,007 s each on 16 vCPUs (AMD EPYC, Intel Xeon)."]}